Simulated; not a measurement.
{"formula": "Pt2Cu3Ga8", "space_group": "Cmmm", "property": "relaxed structure and formation energy", "method": {"name": "r²SCAN", "program": "dft", "known_error": "On alloys and other crystals with few anions or none in our tests, it missed measured formation enthalpies by 0.05 eV per atom and volumes by 1.5% on average. Its competing phases and elements may have used any of our builds. Put on one zero, their energies agreed within 0.13 meV per atom in nine of ten, but about one magnetic run in fifty ended in another state."}, "notes": ["A learned potential took the relaxation's first steps, and DFT finished it. No distortion of lower symmetry was looked for, except any that an order of spins or orbitals brings, so the crystal may be unstable against one.", "The values with spin–orbit coupling rest on a further run, with no atom moved. All the others leave it out.", "The hull is built from a list of measured and predicted phases of these elements, in the same method. Most of those were relaxed by a learned potential and then loosely by DFT, which in a few left the potential's cell as it was.", "In our tests the cohesive energies of 22 transition metals missed by 0.4 eV per atom on average, and a compound carries its elements' errors in proportion.", "The states at the Fermi level are averaged over about 0.1 eV.", "A label such as Cu1 counts that element's sites, in the structure's order.", "The formation energy is relative to fcc Pt, fcc Cu and α-Ga.", "Our list of phases has no other structure of this formula, so none was compared."], "values": {"formation_energy_eV_per_atom": -0.298, "energy_above_hull_meV_per_atom": 52, "cohesive_energy_eV_per_atom": 3.82, "band_gap_eV": 0.0, "states_at_fermi_level_per_eV_per_atom": 0.3, "unenhanced_sommerfeld_coefficient_mJ_per_K2_per_mol_of_atoms": 0.7, "density_g_per_cm3": 9.16, "volume_Å3_per_atom": 15.88, "magnetic_order": "none", "formation_energy_with_spin_orbit_eV_per_atom": -0.293, "band_gap_with_spin_orbit_eV": 0.0, "states_at_fermi_level_with_spin_orbit_per_eV_per_atom": 0.3, "dimensions_of_bonding": 3, "is_polar": false, "nearest_neighbours_Å": {"Pt–Ga": 2.48, "Cu–Ga": 2.54}, "neighbours": {"Pt": "8 Ga at 2.48 to 2.66 Å [cube]", "Cu1": "8 Ga (4 at 2.54 and 4 at 2.72 Å) and 4 Cu at 2.67 Å [cuboctahedron]", "Cu2": "8 Ga (2 at 2.57, 4 at 2.59 and 2 at 2.64 Å) and 2 Cu at 2.67 Å", "Ga1": "4 Cu (2 at 2.57 and 2 at 2.72 Å), 2 Pt at 2.57 Å and 5 Ga (4 at 2.78 and 1 at 3.22 Å)", "Ga2": "2 Pt at 2.54 Å, 6 Ga (1 at 2.58, 4 at 2.96 and 1 at 3.22 Å) and 2 Cu at 2.64 Å", "Ga3": "2 Pt at 2.48 and 2.66 Å, 3 Cu (1 at 2.54 and 2 at 2.59 Å) and 5 Ga (2 at 2.78, 2 at 2.96 and 1 at 3.06 Å)"}, "shortest_distances_of_other_pairs_Å": {"Pt–Cu": 3.48, "Pt–Pt": 3.98}, "lowest_mixture_of_other_formulas": [{"formula": "PtCuGa4", "space_group": "P4/mmm", "share_of_atoms": 0.462, "formation_energy_eV_per_atom": -0.366, "structure_is_from": "Alexandria"}, {"formula": "CuGa", "space_group": "C2/m", "share_of_atoms": 0.308, "formation_energy_eV_per_atom": -0.116, "structure_is_from": "our own calculations"}, {"formula": "PtGa2", "space_group": "Fm-3m", "share_of_atoms": 0.231, "formation_energy_eV_per_atom": -0.63, "structure_is_from": "the Materials Project"}], "energy_above_that_mixture_meV_per_atom": 52}, "structure": {"cell": {"a": 8.174, "b": 12.706, "c": 3.976}, "sites": [["Pt", "4i", 0, 0.274, 0], ["Cu", "2a", 0, 0, 0], ["Cu", "4h", 0.2181, 0, 0.5], ["Ga", "4j", 0, 0.1456, 0.5], ["Ga", "4j", 0, 0.3986, 0.5], ["Ga", "8p", 0.2359, 0.13, 0]], "relaxed_in": "r²SCAN", "before_relaxation": {"source": "a calculated one from the Alexandria database", "space_group": "Cmmm", "cell": {"a": 8.332, "b": 12.748, "c": 4.067}, "sites": [["Pt", "4i", 0, 0.2761, 0], ["Cu", "2a", 0, 0, 0], ["Cu", "4h", 0.2149, 0, 0.5], ["Ga", "4j", 0, 0.1486, 0.5], ["Ga", "4j", 0, 0.3984, 0.5], ["Ga", "8p", 0.2352, 0.13, 0]]}}, "notes_on_the_results": {"notes": ["No lower state came from starting with parallel spins."]}, "run_times": {"relaxation_and_ground_state": ["The learned potential PET-MAD, first guess at the structure, which DFT may not use (13 atoms): 21 s on 4 vCPUs (AMD EPYC).", "r²SCAN single point, 4 runs (13 atoms): from 18 s (144 k-points, light settings) to 34 s (144 k-points, spin-polarised, light settings) on 4 vCPUs (Intel Xeon), summing to 1.9 min.", "r²SCAN single point (13 atoms, 432 k-points): 11 s on 16 vCPUs (Intel Xeon).", "r²SCAN relaxation (13 atoms, 180 k-points, 8 steps): 11 s on 16 vCPUs (AMD EPYC).", "r²SCAN single point with band energies (13 atoms, 210 k-points, bands at 188 k-points): 31 s on 16 vCPUs (Intel Xeon).", "r²SCAN single point with density of states (13 atoms, 96 k-points, 768-point k-mesh for the density of states): 7 s on 16 vCPUs (AMD EPYC).", "r²SCAN+SOC single point with density of states (13 atoms, 96 k-points, 768-point k-mesh for the density of states): 63 s on 16 vCPUs (Intel Xeon).", "Together these used 42 vCPU-minutes."]}}